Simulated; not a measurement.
{"formula": "Ni5CuGa2", "space_group": "Pbam", "property": "electric field gradients and quadrupole couplings", "method": {"name": "r²SCAN", "program": "our DFT code", "known_error": "In our tests on 74 crystals, none a known magnet or with a U, 83 quadrupole couplings lay typically 10% from the measured ones, but small ones can be far off, and in four salts with nearly degenerate d orbitals Fe's Mössbauer splittings were mostly 1.6 to 3 times too large."}, "notes": ["The gradients are for atoms at rest. Vzz is the tensor's principal value of largest size. A coupling is the size of eQVzz/h, for the isotope's tabulated quadrupole moment Q (Stone, IAEA, INDC(NDS)-0833, 2021). A site's number counts its element's sites in the structure's order.", "The gradients are those of the magnetic state, whose order, uneven filling of the orbitals or slight distortion can give a site a gradient or an asymmetry that the structure's symmetry forbids. Where it makes a site's atoms differ, the largest is given. An NQR line leaves out the hyperfine field of that order, which would split it."], "caution": "Some of these results are doubtful; see the notes after them.", "values": {"sites": {"Ni1": {"Vzz_1e21_V_per_m2": -3.12, "asymmetry": 0.45, "isotope": "61Ni", "quadrupole_coupling_size_MHz": 12.2, "highest_NQR_line_MHz": 6.3}, "Ni2": {"Vzz_1e21_V_per_m2": -2.81, "asymmetry": 0.12, "isotope": "61Ni", "quadrupole_coupling_size_MHz": 11.0, "highest_NQR_line_MHz": 5.52}, "Ni3": {"Vzz_1e21_V_per_m2": -3.44, "asymmetry": 0.22, "isotope": "61Ni", "quadrupole_coupling_size_MHz": 13.5, "highest_NQR_line_MHz": 6.79}, "Cu": {"Vzz_1e21_V_per_m2": -3.81, "asymmetry": 0.17, "Vzz_axis": "at 46° to its shortest bond (to Ni)", "isotope": "63Cu", "quadrupole_coupling_size_MHz": 20.3, "highest_NQR_line_MHz": 10.2}, "Ga": {"Vzz_1e21_V_per_m2": -0.41, "asymmetry": 0.81, "isotope": "69Ga", "quadrupole_coupling_size_MHz": 1.69, "highest_NQR_line_MHz": 0.936}}}, "structure": {"cell": {"a": 4.99, "b": 9.978, "c": 3.598}, "sites": [["Ni", "2a", 0, 0, 0], ["Ni", "4g", 0.0155, 0.2501, 0], ["Ni", "4h", 0.2392, 0.6236, 0.5], ["Cu", "2c", 0, 0.5, 0], ["Ga", "4h", 0.2345, 0.8714, 0.5]], "relaxed_in": "r²SCAN", "starting_structure": "a calculated one from the Alexandria database"}, "ground_state": {"method": "r²SCAN", "program": "our DFT code", "energy_above_hull_meV_per_atom": 13, "magnetic_order": "ferromagnetic"}, "notes_on_the_results": {"notes": ["By Löwdin's projections, Cu's d orbitals hold 9.70 electrons, and dxy + dx²−y² − (dxz + dyz)/2 − dz² is −0.02, with z along the axis of Vzz. These counts move charge from anions to cations, so they compare only between sites with like neighbours, and to about 0.03 electron. A positive imbalance makes Vzz more positive, but uneven p orbitals, which aren't counted, often outweigh it.", "The gradient at Ni1, Ni2 and Ni3 is less sure than the known error says. In our repeats of gradients over 0.3 × 10²¹ V/m² that passed our other checks, our DFT code's and VASP's sizes differed by over a quarter at 17 of 48 sites of Ni and 12 of 44 of Ir, against 4% of all others.", "At Ni1, Ni2, Ni3 and Ga, a coarser mesh of k-points may change the gradient by up to a quarter, or by 0.04 × 10²¹ V/m² where it is small.", "Where the asymmetry is near 1, Vzz's sign and axis say little.", "The remaining notes are on the crystal's structure and ground state.", "DFT often gives a metal weak moments that the real one lacks, so this one's may not be real."]}, "run_times": {"this_property": ["Our DFT code, r²SCAN single point with electric field gradients, 2 runs (16 atoms, spin-polarised): 2.3 min (512 k-points) and 2.5 min (1,080 k-points) on 16 vCPUs.", "Our DFT code, r²SCAN single point (16 atoms, 512 k-points, spin-polarised): 2.3 min on 16 vCPUs (Intel Xeon).", "Together these used 1.9 vCPU-hours."]}}